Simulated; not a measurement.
{"formula": "CrPd4Cu", "space_group": "P4/mmm", "property": "electric field gradients and quadrupole couplings", "method": {"name": "r²SCAN", "program": "our DFT code", "known_error": "In our tests on 74 crystals, none a known magnet or with a U, 83 quadrupole couplings lay typically 10% from the measured ones, but small ones can be far off, and in four salts with nearly degenerate d orbitals Fe's Mössbauer splittings were mostly 1.6 to 3 times too large."}, "notes": ["The gradients are for atoms at rest. Vzz is the tensor's principal value of largest size. A coupling is the size of eQVzz/h, for the isotope's tabulated quadrupole moment Q (Stone, IAEA, INDC(NDS)-0833, 2021). A site's number counts its element's sites in the structure's order.", "The gradients are those of the magnetic state, whose order, uneven filling of the orbitals or slight distortion can give a site a gradient or an asymmetry that the structure's symmetry forbids. Where it makes a site's atoms differ, the largest is given. An NQR line leaves out the hyperfine field of that order, which would split it.", "The remaining notes are on the crystal's structure and ground state.", "r²SCAN puts the magnetic metals Cr, Fe and Co too low in energy beside many of their compounds, so one that has been made can seem unstable, most of all where that element is among its competing phases.", "r²SCAN can give a metal moments that are too large, or that the real one lacks, and can choose the wrong order."], "caution": "Some of these results are doubtful; see the notes after them.", "values": {"sites": {"Cr": {"Vzz_1e21_V_per_m2": 1.16, "asymmetry": 0.0, "isotope": "53Cr", "quadrupole_coupling_size_MHz": 4.2, "highest_NQR_line_MHz": 2.1}, "Pd1": {"Vzz_1e21_V_per_m2": -0.6, "asymmetry": 0.0, "isotope": "105Pd", "quadrupole_coupling_size_MHz": 9.53, "highest_NQR_line_MHz": 2.86}, "Pd2": {"Vzz_1e21_V_per_m2": 3.12, "asymmetry": 0.0, "isotope": "105Pd", "quadrupole_coupling_size_MHz": 49.8, "highest_NQR_line_MHz": 14.9}, "Cu": {"Vzz_1e21_V_per_m2": -0.92, "asymmetry": 0.0, "Vzz_axis": "along c", "isotope": "63Cu", "quadrupole_coupling_size_MHz": 4.9, "highest_NQR_line_MHz": 2.45}}}, "structure": {"cell": {"a": 2.758, "c": 11.168}, "sites": [["Cr", "1a", 0, 0, 0], ["Pd", "2g", 0, 0, 0.3446], ["Pd", "2h", 0.5, 0.5, 0.1641], ["Cu", "1d", 0.5, 0.5, 0.5]], "relaxed_in": "r²SCAN", "starting_structure": "a calculated one from the Alexandria database"}, "ground_state": {"method": "r²SCAN", "program": "our DFT code", "energy_above_hull_meV_per_atom": 12, "magnetic_order": "antiferromagnetic"}, "notes_on_the_results": {"notes": ["By Löwdin's projections, Cu's d orbitals hold 9.77 electrons, and dxy + dx²−y² − (dxz + dyz)/2 − dz² is 0.00, with z along the axis of Vzz. These counts move charge from anions to cations, so they compare only between sites with like neighbours, and to about 0.03 electron. A positive imbalance makes Vzz more positive, but uneven p orbitals, which aren't counted, often outweigh it.", "The gradient at Pd1 and Pd2 is what is left of large parts that cancel. In our repeats of gradients over 0.3 × 10²¹ V/m² that passed our other checks, our DFT code's and VASP's sizes differed by over a quarter at 3 of 36 sites of Pd and 12 of 55 of Pt.", "At Cr, Pd1 and Pd2, a coarser mesh of k-points may change the gradient by up to a quarter, or by 0.04 × 10²¹ V/m² where it is small."]}, "run_times": {"this_property": ["Our DFT code, r²SCAN single point with electric field gradients, 2 runs (12 atoms, spin-polarised): 16 s (486 k-points) and 26 s (1,024 k-points) on 16 vCPUs (AMD EPYC).", "Our DFT code, r²SCAN single point (12 atoms, 486 k-points, spin-polarised): 24 s on 16 vCPUs (AMD EPYC).", "Together these used 18 vCPU-minutes."]}}